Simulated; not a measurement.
{"formula": "RbK2Tl3Br6", "space_group": "C2/m", "property": "Bader charges", "method": {"name": "r²SCAN+rVV10, with Bader's analysis of the density", "program": "our DFT code", "known_error": "In our tests on over 100 crystals, our DFT code's and VASP's mean charges of an element differed by 0.01 e in the median, and by about 0.3 e at most, in perchlorates, where our DFT code's match a calculation with all the electrons."}, "notes": ["A Bader charge is not an oxidation state: in a salt it's usually smaller, and in an alloy it also counts how the atoms share the space.", "Our own script averages the atoms' charges, and gives any maximum of the density on a bond between two like atoms of a non-metal or metalloid to those atoms.", "The values leave out spin–orbit coupling.", "The remaining notes are on the crystal's structure and ground state.", "Without spin–orbit coupling, the gap in r²SCAN+rVV10 of a halide of Tl or Pb is typically about 10% too narrow.", "With spin–orbit coupling a gap in r²SCAN+rVV10 is usually too narrow, so it needn't be nearer the real one than the gap without."], "structure": {"cell": {"a": 20.451, "b": 4.672, "c": 9.407, "beta": 103.56}, "sites": [["Rb", "2a", 0, 0, 0], ["K", "4i", 0.3319, 0, 0.6637], ["Tl", "2c", 0, 0, 0.5], ["Tl", "4i", 0.3344, 0, 0.1678], ["Br", "4i", 0.1682, 0, 0.5815], ["Br", "4i", 0.1703, 0, 0.0916], ["Br", "4i", 0.4959, 0, 0.7433]], "relaxed_in": "r²SCAN+rVV10", "starting_structure": "a calculated one from the Alexandria database"}, "values": {"mean_charges_e": {"Rb": 0.83, "K": 0.84, "Tl": 0.67, "Br": -0.75}, "mean_basin_volumes_Å3": {"Rb": 28.5, "K": 22.1, "Tl": 33.6, "Br": 43.8}}, "ground_state": {"method": "r²SCAN+rVV10", "program": "our DFT code", "energy_above_hull_meV_per_atom": 22, "magnetic_order": "none"}, "run_times": {"this_property": ["Our DFT code, r²SCAN+rVV10 single point with Bader charges (12 atoms, 96 k-points): 10 s on 16 vCPUs (Intel Xeon)."]}}